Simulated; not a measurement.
{"series": "Guests put into the same voids of amorphous Ti₄₂Si₈N₅₀, in which only the guest changes", "guest": "Nb", "host": "amorphous Ti₄₂Si₈N₅₀", "what": "One extra Nb atom, put in turn into each cell's roomiest void and the roomiest that lies 4.5 Å or more from that, and the lowest way that was found out of the place in which it comes to rest. That can be the site of a host atom, which it has pushed away. These are single hops, often uphill or with neighbours moving too, and not a path across the film.", "method": "Plane-wave PAW DFT in our DFT code, in neutral cells at the host's own lattice, with a Gaussian smearing of 0.1 eV and no vibrational terms. r²SCAN relaxed the atoms to about 0.025 eV/Å, and ran climbing-image elastic bands to 0.06, at the one k-point (¼, ¼, ¼) and without the program's default test that a top has only one unstable direction. Its energies are single points with a search for lower electronic states, on a shifted 2×2×2 mesh, with a smooth cutoff centred on 510 eV, and are extrapolated to no smearing. PBEsol and RPBE have the same structures, scaled to the host's volume in that functional, with no relaxation or search of their own, so a very low barrier can come out negative. They start from r²SCAN's state, or for a foreign guest from V to Ni afresh, with a moment on it.", "search": "The learned potential PET-MAD-S 1.6 let the guest fall, up to six times, to any lower state that it found within 2 Å or behind a barrier under 0.3 eV. It then pulled it in up to 16 directions until it rested in a well 2 Å or more away, and relaxed up to six of those paths. r²SCAN ran up to four of the lowest. From r²SCAN's start, another learned potential then made bands to up to 32 points around the guest, and r²SCAN ran up to three of the lowest. Where r²SCAN met a lower start, both searches proposed again from there, for up to six rounds in all. r²SCAN's lowest band from the last start that moves the guest 1.8 Å or more is given, with any that ends in a well preferred. In 1 of the voids a like guest's result pointed to a much lower path or site, so its path, or its whole structure with this guest in its place, was tried too, with more rounds from any lower start. ", "definitions": "The solution energy is the cell's with the guest, less the host's and that of an atom of the guest's element. Where the host relaxed to a lower state once the guest was taken out, that state is the reference (host_settled_by_eV). The barrier is the path's top over its start, and the top over the element is the sum of those two. Any settling of the glass along the path counts in its top and end. An element's reference is its crystal, relaxed in each functional: body-centred cubic Nb. A rate is (kT/h) exp(−barrier/kT), with that prefactor assumed, for a guest that is already at the start. It ignores the hop back, and so is no rate of diffusion. Neighbours lie within 0.45 Å of the sum of the two covalent radii. Charges and volumes are Bader's, and are null where the program warned of unstable basins at or beside the guest, and for Be, whose charges proved erratic. Moments are Hirshfeld's, and in a host that is otherwise no magnet a small one on the cell alone may be an artefact. atoms_near lists those within 3.6 Å of the guest, by their x, y and z from it in Å. band is at the one k-point, and gives each image's distance of the guest from its start in Å, and its energy in eV. Of the other bands, an unfinished one was usually stopped as too high, so its top is no saddle, and one to no well ends under 0.05 eV below its top. band's_warnings are the program's own codes. estimated_change_at_a_relaxed_volume_eV comes from the pressures and the bulk modulus, and isn't included in any value.", "lab_check": "This missed its check. It rests on three loose measurements of Cu's activation energy, with a mark of 25% on average. The last probably includes the energy of solution, and our mean top over the element is 58% under it. We found no value that we could use for amorphous Ta–N, Ta–Si–N, Ti–Si–N, W–N or a carbide. In 32 scored cases in metallic glasses the same barrier was on average 53% off, and too low in all. So these single hops' barriers and rates shouldn't be taken for those of long-range diffusion. No solution energy was checked.", "known_errors": "Sites differ, so in nitrides and carbides a case's mean solution energy has a standard error of about 0.24 eV (34% of its typical size), and its mean barrier one of 0.23 eV (18%). In other hosts those are 0.16 eV (26%) and 0.18 eV (16%). A missed path leaves a barrier too high, and a missed site leaves a solution energy too high and usually its barrier too low. A settling of the glass that no run exposed counts as binding, and leaves a solution energy too low. The later rounds of the search lowered the first round's top by over 0.1 eV in 161 of 791 voids. In 5% of hops the motion across the top is chiefly the host's, so the barrier of the guest's own step may differ. In 15 cases, a search twice as hard from another seed moved 90 solution energies by a mean of 0.24 eV (31% of their mean size): 22 down and 14 up by over 0.1 eV, and at worst by 2.0. It moved 88 barriers by a mean of 0.29 eV (22% of their mean size): 22 down and 24 up by over 0.1 eV, and at worst by 2.5. It moved those 15 cases' mean barriers by a mean of 0.16 eV (12% of their mean size). Going from the one k-point to the mesh moved 1309 barriers of voids and vacancies by a mean of 0.05 eV (5% of their mean size), and a 3×3×3 mesh then moved 16 voids' barriers by a mean of 0.02 eV (1% of their mean size). VASP's r²SCAN, on the same structures, differed from 23 barriers by a mean of 0.005 eV (0.5% of their mean size). The test of a top's order left 13 voids' barriers unchanged, 12 of them in metallic glasses. Three more, in trial cells of nitrides, gave no comparison, as the repeat found a lower start. No larger cell was tried.", "the_host": {"cells": "3 periodic cells with no surface, chosen from four or five for a low energy and no strong Bragg peak, though so small a cell can be partly ordered or demixed. Learned potentials quenched them from the melt (NEP89, under 1 GPa, at about 100 and 400 K/ps; PET-MAD-S 1.6 at about 200 K/ps), with springs to keep hot anions from pairing. The learned PET-MAD-S 1.6 annealed each briefly and kept whichever of 560 or more local disturbances, swaps of unlike atoms among them, lowered it, and r²SCAN relaxed it to about zero stress. Such a glass can still settle further, and a deposited film can be more porous, less pure or crystalline.", "atoms_in_a_cell": {"N": 60, "Si": 10, "Ti": 50}, "in_r²SCAN_without_spin": {"density_g_cm3": 4.37, "one_cell's_rough_bulk_modulus_GPa": 180, "states_at_the_Fermi_level_per_eV_and_atom": 0.34, "mean_Bader_charges_e": {"N": -1.82, "Si": 1.97, "Ti": 1.79}}}, "over_the_voids": {"solution_energy_eV": {"count": 6, "mean": {"PBEsol": -0.93, "RPBE": -0.24}, "r²SCAN's_range": [-1.52], "r²SCAN's_standard_error": 0.36, "methods'_agreement_beyond_0.05_eV": {"on_each_member's_sign": {"agree": 3, "disagree": 1, "too_close_to_tell": 2}, "on_each_pair's_order": {"agree": 13, "disagree": 1, "too_close_to_tell": 1}}}, "barrier_eV": {"count": 6, "mean": {"r²SCAN": 1.43, "PBEsol": 1.32, "RPBE": 1.37}, "r²SCAN's_range": [1.03], "r²SCAN's_standard_error": 0.12, "methods'_agreement_beyond_0.05_eV": {"on_each_member's_sign": {"agree": 6, "disagree": 0}, "on_each_pair's_order": {"agree": 10, "disagree": 2, "too_close_to_tell": 3}}}, "top_over_the_element_eV": {"count": 6, "mean": {"r²SCAN": 0.98, "PBEsol": 0.4, "RPBE": 1.13}, "r²SCAN's_range": [-0.49], "r²SCAN's_standard_error": 0.41, "methods'_agreement_beyond_0.05_eV": {"on_each_member's_sign": {"agree": 5, "disagree": 1}, "on_each_pair's_order": {"agree": 14, "disagree": 0, "too_close_to_tell": 1}}}}, "voids": [{"cell": 1, "solution_energy_eV": {"r²SCAN": 0.35, "PBEsol": -0.19, "RPBE": 0.5}, "barrier_eV": {"r²SCAN": 1.52, "PBEsol": 1.66, "RPBE": 1.56}, "top_over_the_element_eV": {"r²SCAN": 1.87, "PBEsol": 1.47, "RPBE": 2.06}, "end_over_start_eV": {"r²SCAN": 1.27, "PBEsol": 1.41, "RPBE": 1.3}, "log10_of_the_hop's_rate_per_s": {"100 °C": {"r²SCAN": -7.7, "PBEsol": -9.6, "RPBE": -8.2, "spread": 1.9}, "400 °C": {"r²SCAN": 1.7, "PBEsol": 0.7, "RPBE": 1.4, "spread": 1.0}}, "in_r²SCAN": {"start's_distance_from_the_void_Å": 1.5, "at_the_start": {"neighbours": {"N": {"count": 5, "shortest_Å": 2.05, "mean_Å": 2.2}, "Si": {"count": 1, "shortest_Å": 2.76, "mean_Å": 2.76}, "Ti": {"count": 6, "shortest_Å": 2.69, "mean_Å": 2.89}}, "charge_e": 1.51, "volume_Å³": 14.7, "moment_μB": 0.0}, "host_atoms_displaced_over_1_Å_at_the_start": {}, "rise_in_the_cell's_pressure_on_insertion_GPa": 0.98, "estimated_change_at_a_relaxed_volume_eV": {"solution_energy": -0.02, "barrier": 0.01}, "at_the_top": {"neighbours": {"N": {"count": 6, "shortest_Å": 2.11, "mean_Å": 2.3}, "Si": {"count": 3, "shortest_Å": 2.78, "mean_Å": 2.93}, "Ti": {"count": 5, "shortest_Å": 2.54, "mean_Å": 2.91}}, "charge_e": 1.72, "volume_Å³": 12.4, "moment_μB": 0.0, "atoms_near": "N 0.17 -0.19 2.09; N -2.16 -0.12 0.30; N 2.09 -0.71 -0.07; N 1.02 1.68 -1.19; N -0.11 -0.71 -2.29; Ti -1.55 -1.68 -1.11; N -0.18 -2.60 0.07; Si 1.17 0.51 -2.46; Ti 1.37 -2.02 -1.33; Si 0.34 1.50 2.47; Ti 2.25 -0.42 1.83; Ti -1.06 -1.95 1.94; N 1.84 1.74 1.61; Si 2.24 2.17 -0.03; N -0.90 2.53 1.98; Ti -2.54 2.01 0.89; N -1.69 2.88 -0.92"}, "moving_most_across_the_top": "the guest", "at_the_end": {"neighbours": {"N": {"count": 5, "shortest_Å": 2.12, "mean_Å": 2.22}, "Si": {"count": 2, "shortest_Å": 2.99, "mean_Å": 3.01}, "Ti": {"count": 6, "shortest_Å": 2.55, "mean_Å": 2.92}}, "charge_e": 1.5, "volume_Å³": 13.3, "moment_μB": 0.0}, "jump_Å": 2.17, "neighbours_left_behind": 7, "other_atoms_that_moved_over_1_Å": [], "band": [[0.0, 0.0], [0.3, 0.39], [0.9, 0.65], [1.2, 0.57], [1.3, 0.8], [1.2, 0.72], [1.3, 0.8], [1.6, 1.21], [1.9, 1.65], [2.1, 1.54], [2.2, 1.44]], "other_bands'_tops_eV": ["1.65", "2.15 (unfinished)", "2.59 (unfinished)"], "moved_with_spin": false, "rise_in_the_cell's_pressure_from_start_to_top_GPa": -0.4}}, {"cell": 1, "solution_energy_eV": {"r²SCAN": -0.39, "PBEsol": -0.6, "RPBE": -0.11}, "barrier_eV": {"PBEsol": 1.43, "RPBE": 1.83}, "top_over_the_element_eV": {"r²SCAN": 1.53, "PBEsol": 0.83, "RPBE": 1.73}, "end_over_start_eV": {"r²SCAN": 1.02, "PBEsol": 0.77, "RPBE": 0.85}, "log10_of_the_hop's_rate_per_s": {"100 °C": {"r²SCAN": -13.0, "PBEsol": -6.4, "RPBE": -11.9, "spread": 6.6}, "400 °C": {"r²SCAN": -1.2, "PBEsol": 2.4, "RPBE": -0.6, "spread": 3.6}}, "in_r²SCAN": {"start's_distance_from_the_void_Å": 0.5, "at_the_start": {"neighbours": {"N": {"count": 5, "shortest_Å": 2.09, "mean_Å": 2.2}, "Si": {"count": 1, "shortest_Å": 2.93, "mean_Å": 2.93}, "Ti": {"count": 11, "shortest_Å": 2.79, "mean_Å": 3.2}}, "charge_e": 1.55, "volume_Å³": 13.6, "moment_μB": 0.0, "cell's_moment_μB": 0.0}, "host_atoms_displaced_over_1_Å_at_the_start": {}, "rise_in_the_cell's_pressure_on_insertion_GPa": 0.49, "estimated_change_at_a_relaxed_volume_eV": {"solution_energy": -0.01, "barrier": 0.01}, "at_the_top": {"neighbours": {"N": {"count": 4, "shortest_Å": 2.07, "mean_Å": 2.25}, "Si": {"count": 1, "shortest_Å": 2.99, "mean_Å": 2.99}, "Ti": {"count": 7, "shortest_Å": 2.63, "mean_Å": 3.01}}, "charge_e": 1.32, "volume_Å³": 15.3, "moment_μB": 0.4, "cell's_moment_μB": 0.3, "moment's_size_in_each_method_μB": {"r²SCAN": 0.4, "PBEsol": 0.0, "RPBE": 0.0}}, "moving_most_across_the_top": "the guest", "at_the_end": {"neighbours": {"N": {"count": 4, "shortest_Å": 2.07, "mean_Å": 2.12}, "Si": {"count": 1, "shortest_Å": 2.57, "mean_Å": 2.57}, "Ti": {"count": 7, "shortest_Å": 2.57, "mean_Å": 2.91}}, "charge_e": 1.34, "volume_Å³": 14.4, "moment_μB": 0.0, "cell's_moment_μB": 0.4}, "jump_Å": 2.3, "neighbours_left_behind": 10, "other_atoms_that_moved_over_1_Å": ["Ti 1.3"], "band": [[0.0, 0.0], [0.0, 0.11], [0.1, 0.42], [0.9, 1.71], [1.2, 2.0], [1.6, 1.84], [2.1, 1.1], [2.2, 1.02], [2.3, 0.94]], "other_bands'_tops_eV": ["3.12 (unfinished)", "3.48 (unfinished)", "3.65 (unfinished)"], "moved_with_spin": false, "rise_in_the_cell's_pressure_from_start_to_top_GPa": -0.47}}, {"cell": 2, "solution_energy_eV": {"r²SCAN": -1.52, "PBEsol": -1.96, "RPBE": -1.33}, "barrier_eV": {"r²SCAN": 1.03, "PBEsol": 1.05, "RPBE": 1.05}, "top_over_the_element_eV": {"r²SCAN": -0.49, "PBEsol": -0.91, "RPBE": -0.27}, "end_over_start_eV": {"r²SCAN": 0.48, "PBEsol": 0.61, "RPBE": 0.58}, "log10_of_the_hop's_rate_per_s": {"100 °C": {"r²SCAN": -1.0, "PBEsol": -1.3, "RPBE": -1.4, "spread": 0.4}, "400 °C": {"r²SCAN": 5.4, "PBEsol": 5.3, "RPBE": 5.3, "spread": 0.1}}, "host_settled_by_eV": {"r²SCAN": 0.07}, "in_r²SCAN": {"start's_distance_from_the_void_Å": 2.2, "at_the_start": {"neighbours": {"N": {"count": 4, "shortest_Å": 2.08, "mean_Å": 2.18}, "Si": {"count": 1, "shortest_Å": 2.65, "mean_Å": 2.65}, "Ti": {"count": 8, "shortest_Å": 2.65, "mean_Å": 3.09}}, "charge_e": 1.52, "volume_Å³": 13.9, "moment_μB": 0.0, "atoms_near": "N 0.51 -1.64 -1.18; N -0.24 -0.25 2.16; N 2.07 0.35 0.64; N 0.66 1.63 -1.37; Si -2.64 0.19 0.10; Ti 0.98 1.42 2.02; Ti 2.48 -1.20 -0.63; Ti -1.57 -2.12 -1.50; Ti 0.55 -3.00 0.35; Ti 1.76 -1.25 2.19; Si -1.98 2.09 1.41; Ti 2.22 2.35 -0.34; Si 0.61 1.06 -3.02; Ti -0.53 3.23 -0.75; Ti -1.27 -1.95 2.57"}, "host_atoms_displaced_over_1_Å_at_the_start": {"Ti": 1}, "rise_in_the_cell's_pressure_on_insertion_GPa": 0.85, "estimated_change_at_a_relaxed_volume_eV": {"solution_energy": -0.01, "barrier": 0.0}, "at_the_top": {"neighbours": {"N": {"count": 4, "shortest_Å": 1.95, "mean_Å": 2.36}, "Si": {"count": 2, "shortest_Å": 2.52, "mean_Å": 2.61}, "Ti": {"count": 7, "shortest_Å": 2.85, "mean_Å": 3.26}}, "charge_e": 1.32, "volume_Å³": 15.9, "moment_μB": 0.0, "atoms_near": "N 0.53 -1.87 0.14; N 0.97 2.03 -0.46; N -1.67 -0.92 -1.65; Si 0.78 1.33 -2.00; N 1.96 0.18 1.80; Si -2.29 0.16 1.42; Ti -1.61 -2.35 -0.11; Ti 2.58 -1.34 0.65; Ti -0.49 3.09 0.70; Ti 0.66 1.09 2.99; Ti 2.31 2.20 0.87; Si -3.16 1.16 -0.48; N -0.62 2.07 -2.64; Ti 0.59 -3.13 1.65; N -0.30 -0.67 3.52"}, "moving_most_across_the_top": "the guest", "at_the_end": {"neighbours": {"N": {"count": 4, "shortest_Å": 2.03, "mean_Å": 2.34}, "Si": {"count": 3, "shortest_Å": 2.44, "mean_Å": 2.69}, "Ti": {"count": 7, "shortest_Å": 2.71, "mean_Å": 3.34}}, "charge_e": 1.34, "volume_Å³": 15.6, "moment_μB": 0.0}, "jump_Å": 2.05, "neighbours_left_behind": 7, "other_atoms_that_moved_over_1_Å": [], "band": [[0.0, 0.0], [0.3, 0.28], [0.7, 0.42], [1.0, 0.69], [1.3, 1.03], [1.7, 0.71], [2.0, 0.57], [2.0, 0.46]], "other_bands'_tops_eV": ["1.03", "1.03", "2.30 (unfinished)"], "moved_with_spin": false, "rise_in_the_cell's_pressure_from_start_to_top_GPa": -0.24}}, {"cell": 2, "doubts": ["Some of these results are doubtful; see the notes after them."], "barrier_eV": {"PBEsol": 1.09, "RPBE": 1.19}, "end_over_start_eV": {"r²SCAN": 1.34, "PBEsol": 1.14, "RPBE": 1.12}, "log10_of_the_hop's_rate_per_s": {"100 °C": {"r²SCAN": -5.9, "PBEsol": -1.8, "RPBE": -3.1, "spread": 4.1}, "400 °C": {"r²SCAN": 2.7, "PBEsol": 5.0, "RPBE": 4.3, "spread": 2.3}}, "in_r²SCAN": {"start's_distance_from_the_void_Å": 0.5, "at_the_start": {"neighbours": {"N": {"count": 5, "shortest_Å": 2.11, "mean_Å": 2.22}, "Si": {"count": 1, "shortest_Å": 2.65, "mean_Å": 2.65}, "Ti": {"count": 8, "shortest_Å": 2.52, "mean_Å": 3.01}}, "charge_e": 1.41, "volume_Å³": 13.3, "moment_μB": 0.0}, "host_atoms_displaced_over_1_Å_at_the_start": {}, "rise_in_the_cell's_pressure_on_insertion_GPa": 1.03, "estimated_change_at_a_relaxed_volume_eV": {"solution_energy": -0.02, "barrier": 0.0}, "at_the_top": {"neighbours": {"N": {"count": 5, "shortest_Å": 1.95, "mean_Å": 2.17}, "Si": {"count": 2, "shortest_Å": 2.54, "mean_Å": 2.61}, "Ti": {"count": 6, "shortest_Å": 2.81, "mean_Å": 3.25}}, "charge_e": 1.86, "volume_Å³": 13.4, "moment_μB": 0.0, "atoms_near": "N -1.72 0.41 -0.84; N 1.76 0.97 0.29; N 0.79 -1.21 1.63; N -0.66 -1.89 -1.04; N -0.88 1.90 1.17; Si -0.26 -0.77 -2.41; Si 2.05 -0.04 1.71; Ti -2.45 -1.36 -0.24; Ti -0.35 -2.85 1.22; Ti -2.75 1.28 0.74; Ti 0.96 2.58 1.59; Si 3.41 0.80 -0.21; N -3.23 -0.59 1.31; N 1.63 0.87 3.08; Ti 0.75 -3.16 -1.54"}, "moving_most_across_the_top": "the guest", "at_the_end": {"neighbours": {"N": {"count": 4, "shortest_Å": 1.97, "mean_Å": 2.11}, "Si": {"count": 2, "shortest_Å": 2.43, "mean_Å": 2.56}, "Ti": {"count": 5, "shortest_Å": 2.76, "mean_Å": 3.2}}, "charge_e": 1.7, "volume_Å³": 13.2, "moment_μB": 0.0}, "jump_Å": 2.72, "neighbours_left_behind": 8, "other_atoms_that_moved_over_1_Å": ["Si 1.8", "N 1.2", "Si 1.1"], "band": [[0.0, 0.0], [0.0, 0.26], [0.5, 1.15], [1.1, 0.77], [1.3, 0.98], [1.6, 0.95], [1.9, 0.97], [2.0, 1.25], [2.3, 1.41], [2.6, 1.1], [2.7, 1.31]], "band's_warnings": ["neb_end_point"], "other_bands'_tops_eV": ["1.51", "1.59", "2.18 (unfinished)", "2.54 (unfinished)"], "moved_with_spin": false, "rise_in_the_cell's_pressure_from_start_to_top_GPa": -0.1}, "notes_on_the_results": {"doubts": ["The end lies under 0.05 eV below the top, on the band or in the single points, so the guest may fall straight back."]}}, {"cell": 3, "solution_energy_eV": {"r²SCAN": -0.15, "PBEsol": -0.63, "RPBE": 0.04}, "barrier_eV": {"r²SCAN": 1.2, "PBEsol": 1.11, "RPBE": 1.16}, "top_over_the_element_eV": {"r²SCAN": 1.04, "PBEsol": 0.49, "RPBE": 1.2}, "end_over_start_eV": {"r²SCAN": 0.82, "PBEsol": 0.7, "RPBE": 0.79}, "log10_of_the_hop's_rate_per_s": {"100 °C": {"r²SCAN": -3.3, "PBEsol": -2.2, "RPBE": -2.7, "spread": 1.1}, "400 °C": {"r²SCAN": 4.2, "PBEsol": 4.8, "RPBE": 4.5, "spread": 0.6}}, "in_r²SCAN": {"start's_distance_from_the_void_Å": 0.8, "at_the_start": {"neighbours": {"N": {"count": 4, "shortest_Å": 2.11, "mean_Å": 2.18}, "Si": {"count": 1, "shortest_Å": 3.04, "mean_Å": 3.04}, "Ti": {"count": 8, "shortest_Å": 2.69, "mean_Å": 2.92}}, "charge_e": 1.05, "volume_Å³": 15.3, "moment_μB": 0.0}, "host_atoms_displaced_over_1_Å_at_the_start": {}, "rise_in_the_cell's_pressure_on_insertion_GPa": 0.55, "estimated_change_at_a_relaxed_volume_eV": {"solution_energy": -0.01, "barrier": 0.0}, "at_the_top": {"neighbours": {"N": {"count": 5, "shortest_Å": 2.08, "mean_Å": 2.35}, "Si": {"count": 1, "shortest_Å": 2.81, "mean_Å": 2.81}, "Ti": {"count": 9, "shortest_Å": 2.62, "mean_Å": 3.1}}, "charge_e": 1.03, "volume_Å³": 17.2, "moment_μB": 0.0, "atoms_near": "N -0.89 -0.68 1.75; N 1.03 0.65 -1.78; N -0.69 -1.97 -0.90; N -0.59 2.12 1.32; Ti 1.36 2.23 0.23; N 1.76 0.28 2.01; Ti -0.53 -0.78 -2.59; Si -1.00 0.90 2.47; Ti -0.89 -2.49 1.00; Ti 1.25 -2.64 -0.96; N 1.00 -2.67 1.26; Ti 2.88 0.14 -1.19; Ti 2.57 -1.38 1.21; Ti 0.68 -1.13 3.09; Ti 0.12 2.26 -2.60; Ti -3.42 -0.10 -0.86"}, "moving_most_across_the_top": "N, 2.7 Å from the guest", "at_the_end": {"neighbours": {"N": {"count": 5, "shortest_Å": 2.06, "mean_Å": 2.2}, "Si": {"count": 1, "shortest_Å": 3.04, "mean_Å": 3.04}, "Ti": {"count": 7, "shortest_Å": 2.66, "mean_Å": 2.82}}, "charge_e": 1.32, "volume_Å³": 14.3, "moment_μB": 0.0}, "jump_Å": 2.58, "neighbours_left_behind": 9, "other_atoms_that_moved_over_1_Å": [], "band": [[0.0, 0.0], [0.0, -0.01], [0.7, 0.88], [1.1, 1.02], [1.4, 0.94], [1.5, 0.95], [1.9, 1.17], [2.2, 0.97], [2.6, 0.78]], "other_bands'_tops_eV": ["1.17", "3.89 (unfinished)", "2.37 (unfinished)"], "moved_with_spin": false, "rise_in_the_cell's_pressure_from_start_to_top_GPa": -0.04}}, {"cell": 3, "solution_energy_eV": {"r²SCAN": -1.48, "PBEsol": -2.16, "RPBE": -1.16}, "barrier_eV": {"r²SCAN": 1.52, "PBEsol": 1.6, "RPBE": 1.44}, "top_over_the_element_eV": {"r²SCAN": 0.04, "PBEsol": -0.57, "RPBE": 0.28}, "end_over_start_eV": {"r²SCAN": 1.17, "PBEsol": 1.12, "RPBE": 0.99}, "log10_of_the_hop's_rate_per_s": {"100 °C": {"r²SCAN": -7.6, "PBEsol": -8.7, "RPBE": -6.6, "spread": 2.1}, "400 °C": {"r²SCAN": 1.8, "PBEsol": 1.2, "RPBE": 2.4, "spread": 1.2}}, "host_settled_by_eV": {"r²SCAN": 0.06}, "in_r²SCAN": {"start's_distance_from_the_void_Å": 2.3, "at_the_start": {"neighbours": {"N": {"count": 6, "shortest_Å": 2.09, "mean_Å": 2.22}, "Si": {"count": 1, "shortest_Å": 2.77, "mean_Å": 2.77}, "Ti": {"count": 8, "shortest_Å": 2.7, "mean_Å": 3.0}}, "charge_e": 1.85, "volume_Å³": 11.7, "moment_μB": 0.0, "cell's_moment_μB": 0.4, "atoms_near": "N 0.06 -1.63 1.30; N 1.95 -0.55 -0.76; N -0.72 -1.26 -1.64; N -0.13 1.87 -1.18; N -2.20 0.61 0.48; N 0.37 1.55 1.72; Ti 1.85 1.29 -1.48; Si -1.80 1.99 -0.66; Ti 0.80 -0.17 2.78; Ti -0.62 -2.83 -0.21; Ti 2.08 -2.01 0.65; Ti -2.64 -0.79 -1.18; Ti 1.04 -1.76 -2.31; Ti -1.58 1.52 2.31; Ti 0.53 3.23 0.39; N 2.61 -0.71 2.14; N 2.33 2.59 -0.05"}, "host_atoms_displaced_over_1_Å_at_the_start": {"N": 1, "Ti": 3}, "rise_in_the_cell's_pressure_on_insertion_GPa": -0.06, "estimated_change_at_a_relaxed_volume_eV": {"solution_energy": 0.0, "barrier": 0.03}, "at_the_top": {"neighbours": {"N": {"count": 6, "shortest_Å": 2.1, "mean_Å": 2.25}, "Si": {"count": 1, "shortest_Å": 3.07, "mean_Å": 3.07}, "Ti": {"count": 8, "shortest_Å": 2.58, "mean_Å": 3.11}}, "charge_e": 1.97, "volume_Å³": 11.5, "moment_μB": 0.0, "cell's_moment_μB": 0.2, "atoms_near": "N 1.33 -0.98 -1.30; N -0.30 1.41 1.56; N -0.55 -1.90 0.78; N -0.79 1.47 -1.46; N 1.46 1.86 -0.45; N 1.78 -0.88 1.60; Ti 1.19 0.84 -2.13; Ti 0.15 -0.26 2.71; Ti 1.44 -2.44 0.19; N -2.87 0.29 0.17; Ti -0.15 2.92 0.07; Si -2.44 1.59 -0.97; N -1.46 -1.74 -2.16; Ti -2.28 1.24 1.99; Ti -1.25 -3.08 -0.65; Ti 0.34 -2.14 -2.76"}, "moving_most_across_the_top": "the guest", "at_the_end": {"neighbours": {"N": {"count": 5, "shortest_Å": 2.05, "mean_Å": 2.16}, "Ti": {"count": 10, "shortest_Å": 2.59, "mean_Å": 3.0}}, "charge_e": 1.47, "volume_Å³": 12.9, "moment_μB": 0.0, "cell's_moment_μB": 0.9}, "jump_Å": 2.59, "neighbours_left_behind": 9, "other_atoms_that_moved_over_1_Å": ["N 1.1"], "band": [[0.0, 0.0], [0.0, 0.09], [0.4, 1.03], [0.8, 1.4], [1.5, 1.29], [1.9, 1.33], [2.4, 1.3], [2.6, 1.2], [2.6, 1.1]], "other_bands'_tops_eV": ["1.40", "1.46", "2.52 (unfinished)", "3.21 (unfinished)"], "moved_with_spin": false, "rise_in_the_cell's_pressure_from_start_to_top_GPa": 0.38}}], "run_times": ["a search for paths on the learned potential PET-MAD-S 1.6 (121 atoms): 4,316 s on 16 vCPUs (AMD EPYC).", "r²SCAN relaxations and elastic bands in our DFT code, for a guest in a void, 15 runs (121 atoms): 27 to 89 s each on one H100.", "searches for saddles and their ends with a learned potential, and not DFT, 7 runs (121 atoms): 76 to 186 s each on one shared H100.", "searches for lower electronic states, and single points in r²SCAN, PBEsol and RPBE, in our DFT code, 9 runs (120 to 121 atoms): 33 to 167 s each on one H100.", "a search for paths on the learned potential PET-MAD-S 1.6 (121 atoms): 1,820 s on 4 vCPUs (AMD EPYC 9755).", "r²SCAN relaxation of an element's crystal in our DFT code (1 atoms): 9 s on 8 vCPUs (AMD EPYC).", "PBEsol relaxation of an element's crystal in our DFT code (1 atoms): 7 s on 8 vCPUs (AMD EPYC).", "RPBE relaxation of an element's crystal in our DFT code (1 atoms): 6 s on 8 vCPUs (AMD EPYC).", "searches for lower electronic states, and single points in r²SCAN, PBEsol and RPBE, in our DFT code, 2 runs (120 atoms): 40 to 43 s each on one H200."]}